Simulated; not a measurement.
{"formula": "CsCuAlF6", "space_group": "Pnma", "property": "band gap and magnetic moments under pressure", "method": {"name": "r²SCAN, from cells of slightly less and more volume with the shape and atoms relaxed, at 0 K", "program": "dft", "known_error": "In our tests of r²SCAN on nine mostly stiff crystals without moments, the gap's dE/d ln V was on average 1.0 eV from the measured one and its dE/dP 7 meV per GPa, though a soft crystal's error per GPa can be many times that, and those tests say nothing of a magnet's slopes."}, "notes": ["The remaining notes are on the crystal's structure and ground state.", "r²SCAN can choose the wrong magnetic order, or give one to a crystal that really has none."], "caution": "The crystal's structure or ground state is in some doubt; see the notes after the results.", "structure": {"cell": {"a": 6.987, "b": 7.144, "c": 10.174}, "sites": [["Cs", "4c", 0.0111, 0.25, 0.3711], ["Cu", "4c", 0.2212, 0.25, 0.7434], ["Al", "4a", 0, 0, 0], ["F", "4c", 0.0357, 0.25, 0.0379], ["F", "4c", 0.467, 0.25, 0.8214], ["F", "8d", 0.1504, 0.0204, 0.8578], ["F", "8d", 0.2065, 0.5529, 0.0976]], "relaxed_in": "r²SCAN", "starting_structure": "a calculated one from the Materials Project"}, "values": {"gap_slope_with_pressure_meV_per_GPa": 21.4, "gap_slope_with_log_volume_eV": -1.07, "least_direct_gap_slope_with_log_volume_eV": -1.07, "log_moment_slope_with_log_volume": -0.05, "hydrostatic_bulk_modulus_GPa": 50.0}, "ground_state": {"method": "r²SCAN", "program": "dft", "energy_above_hull_meV_per_atom": 0, "band_gap_eV": 1.17, "magnetic_order": "antiferromagnetic"}, "notes_on_the_results": {"notes": ["With 2% less and more volume (steps of 0.02 in ln V), and the shape and atoms relaxed, in the same magnetic order, the pressure changes by +1.07 and −0.93 GPa, which is a bulk modulus of 50.0 GPa. Each 1% of volume changes a by 0.35%, b by 0.16% and c by 0.49%.", "The r²SCAN gap changes by +22 meV when squeezed and by −21 meV when stretched, so dE/d ln V is −1.07 eV and dE/dP is 21.4 meV per GPa.", "The gap stays direct, so the least direct gap has nearly the same slope.", "The integral of the spin density's size, which is 0.11 μB per atom, changes by +0.10% when squeezed and by −0.11% when stretched, so d ln m/d ln V is −0.05.", "The remaining notes are on the crystal's structure and ground state.", "Without a U, the gap in r²SCAN of a compound with moments on an open d shell can be several times too narrow."]}, "run_times": {"this_property": ["r²SCAN relaxation in a fixed cell, 6 runs (36 atoms, 72 k-points, spin-polarised): from 70 s (2 steps) to 2.8 min (5 steps) on 16 vCPUs (AMD EPYC), summing to 12 min.", "r²SCAN single point with band energies, 3 runs (36 atoms, 72 k-points, bands at 34 k-points, spin-polarised): 67 to 80 s each on 16 vCPUs (AMD EPYC), summing to 3.7 min.", "Together these used 4.3 vCPU-hours."]}}